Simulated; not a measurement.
{"material": "bilayer LuCl(OH)₂", "family": "bilayers of layered halides, oxides and other crystals", "design": {"layer": "LuCl(OH)2"}, "joint": "bilayer LuCl(OH)₂", "method": "Two layers in vacuum, at 0 K, with their atoms and lattice relaxed in r²SCAN+rVV10 (PAW, 500 eV, and 700 eV for the lattice). They are also pressed up to 1.2 Å closer and relaxed again, and the lower minimum is kept. Stiffnesses are those between the layers' centres of mass, with each plane of atoms free to move as a whole, and that for shear is the mean of two directions. The parted layers keep the joint's lattice. Where a crystal has two unlike gaps that alternate, only one is calculated. Band gaps are found on a k-mesh, where any spin–orbit shift is r²SCAN's, and any shift to HSE06 is interpolated from a mesh that may be coarser. Energies and forces have no spin–orbit coupling or dipole correction. No other stacking, magnetic order or charge-density wave is sought.", "check_against_measurements": {"summary": "The gap was compared with those of 43 bulk crystals (Crystallography Open Database), 36 of them with halogens outermost. On the 40 that gave a value it was 0.02 Å too wide on average, and 0.11 Å off in a change between two of them, against 1.0 Å for predicting none. Only three had gaps under 2 Å, which came out about 0.16 Å too narrow, and without them the error is 0.09 Å against 0.46. All but one had at most 8 atoms in a layer's cell, as only half of the list does. The comparison leaves out hydroxides, which are unchecked, and five layers with pnictogens outermost that had been compared earlier, one of which was 1.1 Å wider than its bulk crystal. The stiffnesses were compared with 13 crystals' each, nearly all from a bulk crystal's elastic constants or vibrations, which needn't be a bilayer's. A change in the shear stiffness was off by a factor of 2.3, against 2.7 for predicting none, and one in the normal stiffness by a factor of 2.6, which is no better than predicting none. Without that same pnictogen the factors are 1.5 and 1.9. The work of separation is unchecked.", "properties": {"gap between the layers": {"bar": "met", "least_change_taken_as_resolved": "0.35 Å"}}, "failed": {"normal stiffness": "an error in a change of 0.96 in the logarithm, against a bar of 0.25 and 0.88 for predicting no change"}}, "start": "The layers began as they lie in a measured crystal, of space group 11 (the Crystallography Open Database's entry 4315699; Zehnder et al., Inorganic Chemistry, 2010). Their gap began at 0.98 Å. Once relaxed, they were pressed 1.1 Å closer and relaxed again, which led to the same energy, within 0.002 J/m².", "spins": "The calculation has no spin polarisation, since parallel spins didn't lower the energy of one layer, as it began, by over 5 meV a cell.", "k_mesh": [16, 9], "values": {"normal_stiffness_GPa_per_nm": 166.1, "breathing_mode_per_cm": 49.4, "breathing_mode_share_of_rigid_motion": 0.98, "shear_stiffness_GPa_per_nm": 45.7, "shear_modes_per_cm": [24.0, 27.1], "gap_between_outermost_nuclei_angstrom": 0.936, "nearest_atoms": "Cl–H", "nearest_distance_angstrom": 2.43, "work_of_separation_J_per_m2": 0.78, "rigid_pull_angstrom_and_J_per_m2": [[-0.3605, 0.2023], [-0.1805, 0.0417], [-0.0005, 0.0], [0.1795, 0.0282], [0.3595, 0.0933], [0.5395, 0.1742], [0.7195, 0.2582], [0.8995, 0.3384], [1.0795, 0.4112]], "one_layer_as_it_lies_in_the_joint": {"method": "HSE06 plus r²SCAN's spin–orbit shift", "band_gap_eV": 5.48}, "bilayer": {"method": "HSE06 plus r²SCAN's spin–orbit shift", "band_gap_eV": 6.03}}, "structure_before_relaxing": {"lattice_angstrom": [[3.513, 0.0, 0.0], [0.0, 6.184, 0.0], [0.0, 0.0, 25.92]], "symbols": ["Lu", "Lu", "O", "Cl", "O", "O", "O", "Cl", "H", "H", "H", "H", "Lu", "Lu", "O", "Cl", "O", "O", "O", "Cl", "H", "H", "H", "H"], "positions_angstrom": [[2.635, 0.701, 9.121], [0.878, 3.796, 10.468], [0.878, 5.353, 8.793], [0.878, 1.556, 7.122], [0.878, 1.44, 10.39], [2.635, 5.329, 10.796], [2.635, 3.058, 9.2], [2.635, 2.941, 12.468], [0.878, 4.954, 7.898], [0.878, 1.041, 11.286], [2.635, 5.727, 11.691], [2.635, 3.456, 8.304], [2.635, 5.198, 15.452], [0.878, 2.11, 16.799], [0.878, 3.666, 15.124], [0.878, 6.054, 13.452], [0.878, 5.937, 16.72], [2.635, 3.642, 17.126], [2.635, 1.371, 15.53], [2.635, 1.254, 18.798], [0.878, 3.268, 14.229], [0.878, 5.539, 17.616], [2.635, 4.04, 18.022], [2.635, 1.769, 14.634]], "layer": [0, 0, 0, 0, 0, 0, 0, 0, 0, 0, 0, 0, 1, 1, 1, 1, 1, 1, 1, 1, 1, 1, 1, 1]}, "structure": {"lattice_angstrom": [[3.4779, 0.0, 0.0], [0.0, 6.1438, 0.0], [0.0, 0.0, 25.92]], "symbols": ["Lu", "Lu", "O", "Cl", "O", "O", "O", "Cl", "H", "H", "H", "H", "Lu", "Lu", "O", "Cl", "O", "O", "O", "Cl", "H", "H", "H", "H"], "positions_angstrom": [[2.608, 0.713, 9.12], [0.869, 3.762, 10.494], [0.869, 5.257, 8.748], [0.869, 1.533, 7.192], [0.869, 1.419, 10.409], [2.608, 5.295, 10.796], [2.608, 3.029, 9.253], [2.608, 2.924, 12.492], [0.869, 4.993, 7.82], [0.869, 1.045, 11.302], [2.608, 5.609, 11.712], [2.608, 3.348, 8.345], [2.608, 5.174, 15.426], [0.869, 2.08, 16.801], [0.869, 3.641, 15.125], [0.869, 6.012, 13.428], [0.869, 5.907, 16.667], [2.608, 3.679, 17.173], [2.608, 1.373, 15.512], [2.608, 1.259, 18.729], [0.869, 3.327, 14.208], [0.869, 5.588, 17.576], [2.608, 3.943, 18.1], [2.608, 1.747, 14.619]], "layer": [0, 0, 0, 0, 0, 0, 0, 0, 0, 0, 0, 0, 1, 1, 1, 1, 1, 1, 1, 1, 1, 1, 1, 1]}, "run_times": ["r²SCAN+rVV10 single points, 2 runs (12 atoms): 13 to 38 s each on 16 vCPUs (AMD EPYC, Intel Xeon).", "r²SCAN+rVV10 relaxation of the lattice in the DFT code, 2 runs (24 atoms): 268 to 613 s each on 16 vCPUs (AMD EPYC, Intel Xeon).", "r²SCAN+rVV10 relaxation, 3 runs (12 to 24 atoms): 56 to 196 s each on 16 vCPUs (AMD EPYC).", "r²SCAN+rVV10 single points, 21 runs (24 atoms): 155 to 442 s each on 16 vCPUs (AMD EPYC, Intel Xeon).", "r²SCAN+rVV10 band edges, 4 runs (12 to 24 atoms): 8 to 20 s each on 16 vCPUs (AMD EPYC, Intel Xeon).", "r²SCAN spin–orbit band edges (12 atoms): 76 s on 16 vCPUs (AMD EPYC).", "HSE06 band edges, 2 runs (12 to 24 atoms): 80 to 174 s each on 16 vCPUs (AMD EPYC).", "r²SCAN spin–orbit band edges (24 atoms): 97 s on 60 vCPUs (AMD EPYC)."]}